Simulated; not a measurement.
{"formula": "Ce2CuSbS5", "space_group": "Ima2", "property": "band gap", "method": {"name": "HSE06, without phonons or spin–orbit coupling", "program": "dft", "known_error": "In our tests HSE06 gave no result for about one crystal in 500."}, "notes": ["The remaining notes are on the crystal's structure and ground state.", "r²SCAN leaves the 4f electron of trivalent Ce at the Fermi level, which can make an insulator a metal. A partly filled 4f shell has several states in r²SCAN, and a calculation can end in one that is up to 0.1 eV per atom above the lowest.", "Beside the open 4f shell of trivalent Ce, Eu or Yb, the gap in r²SCAN usually opens at the 4f levels, and was 4 to 8 times too narrow in our tests on five oxides.", "r²SCAN can choose the wrong magnetic order, or give one to a crystal that really has none."], "caution": "The crystal's structure or ground state is in some doubt; see the notes after the results.", "values": {"band_gap_eV": null}, "structure": {"cell": {"a": 13.255, "b": 7.535, "c": 7.65}, "sites": [["Ce", "4a", 0, 0, 0], ["Ce", "4b", 0.25, 0.139, 0.3849], ["Cu", "4a", 0, 0, 0.5339], ["Sb", "4b", 0.25, 0.6759, 0.2178], ["S", "4b", 0.25, 0.5094, 0.498], ["S", "8c", 0.1052, 0.1828, 0.6703], ["S", "8c", 0.1015, 0.6572, 0.8304]], "relaxed_in": "r²SCAN", "starting_structure": "a measured one from the Crystallography Open Database"}, "ground_state": {"method": "r²SCAN", "program": "dft", "energy_above_hull_meV_per_atom": 29, "band_gap_eV": 0.41, "band_gap_with_spin_orbit_eV": 0.35, "magnetic_order": "antiferromagnetic"}, "notes_on_the_results": {"notes": ["HSE06 gave no result. The electrons did not reach self-consistency.", "The remaining notes are on the crystal's structure and ground state.", "The ground state's band edges weren't searched for again with spin–orbit coupling, so its gap with that may be too wide."]}, "run_times": {"this_property": ["HSE06 single point with band energies, with its SCF unconverged, 2 runs (36 atoms, 15 k-points, bands at 9 k-points, spin-polarised): 4.2 to 7.8 min each on 32 vCPUs (AMD EPYC).", "PBEsol+U single point, with its SCF unconverged, 3 runs (36 atoms, 4 k-points, spin-polarised): 8.5 to 33 min each on 16 vCPUs (AMD EPYC), summing to 60 min.", "HSE06 single point, with its SCF unconverged, 2 runs (36 atoms, 15 k-points, spin-polarised): 7.0 to 22 min each on 32 vCPUs (AMD EPYC).", "Together these used 38 vCPU-hours."]}}